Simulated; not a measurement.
{"formula": "Ag2SnTeS2", "space_group": "Imm2", "property": "point defect", "of": {"defect": "N on S's site"}, "method": {"name": "r²SCAN+rVV10 supercell at one k-point, searched from several starting structures in PBEsol, corrected for its size, and set against HSE06's band edges", "program": "VASP 6.6.1, with our DFT code for the band edges and the permittivity, and pydefect 0.10.1 for the correction", "known_error": "Twenty-four acceptors' levels were 0.26 eV from measured ones on average, and mostly too deep; formation energies were 0.5 eV off for Schottky and Frenkel pairs, nearly all in halides, and a like calculation of neutral oxygen vacancies was 0.8 eV off."}, "notes": ["Charges from +1 to −1 were calculated, in a supercell of 48 atoms whose images lie 10.5 Å apart. There, at one mean-value k-point, away from Γ, VASP relaxed eleven defect structures with PBEsol, and then, with r²SCAN+rVV10, the best at each charge that the defect held. A relaxation stops, often at its first step in the second functional, once it is predicted to gain under 4 meV more in the first or 8 meV in the second, and that gain is counted. One that runs out of steps may have up to 50 meV left. The size correction (after Kumagai and Oba) uses a static permittivity of 10.4 to 12.3 by axis, from our DFT code's perturbation theory with r²SCAN. That functional gives this crystal a direct gap of only 0.37 eV, so the permittivity is a rough one, from a coarse k-mesh that avoids the points of high symmetry.", "The remaining notes are on the crystal's structure and ground state.", "r²SCAN+rVV10 puts Cu's and Ag's filled d levels too high, so such a compound's gap is typically 0.6 to 1.1 eV too narrow, and can close."], "caution": "Some of these results are doubtful; see the notes after them.", "structure": {"cell": {"a": 4.295, "b": 12.346, "c": 6.053}, "sites": [["Ag", "4d", 0, 0.3155, 0], ["Sn", "2a", 0, 0, 0.0825], ["Te", "2b", 0, 0.5, 0.284], ["S", "4d", 0, 0.1661, 0.286]], "relaxed_in": "r²SCAN+rVV10", "starting_structure": "a calculated one, made by putting other elements into a structure from the Materials Project or the Crystallography Open Database and relaxing it with the learned potential PET-OMat"}, "values": {"host_band_gap_eV": 0.94, "stable_charges": [0, -1], "transition_levels": [{"charges": "0/-1", "above_valence_band_eV": 0.54, "below_conduction_band_eV": 0.4}], "formation_energy_with_fermi_level_at_valence_band_top_eV": {"+1": 3.74, "0": 3.49, "-1": 4.03}, "formation_energy_with_fermi_level_in_mid_gap_eV": 3.49, "growth_for_these_energies": {"favours_the_defect": "most", "chemical_potentials_from_elements_at_0_K_eV": {"N": -1.03, "S": -0.52}, "in_equilibrium_with": ["the phases into which the crystal would decompose, in its place", "N₂ gas at 1000 K and 1 bar", "solid SnS₂ from the Materials Project", "solid Sn₂S₃ from the Materials Project"]}, "unpaired_electrons": {"0": 1, "-1": 0}}, "ground_state": {"method": "r²SCAN+rVV10", "program": "our DFT code", "energy_above_hull_meV_per_atom": 67, "magnetic_order": "none"}, "notes_on_the_results": {"notes": ["Aligned by the mean electrostatic potential, HSE06's valence-band top lies 0.42 eV below r²SCAN+rVV10's, and its conduction-band bottom 0.19 eV above r²SCAN+rVV10's, whose gap is 0.33 eV with the supercell's settings. These values leave out spin–orbit coupling, which hardly changes the ground state's gap. Unless it is said below, a deep level stays put while those edges move, so its depth changes by that edge's shift.", "No positive state was found to be stable in the gap (though the crossing (+1/0) lies only 0.24 eV inside the valence band).", "At a charge of −1, it has 1 Sn at 1.98 Å and 3 Ag at 2.18 Å, where S had 1 Sn at 2.39 Å and 3 Ag at 2.52 Å. At a charge of 0, with one unpaired electron and 50% of the atoms' spin on one N and two Ag, it has 1 Sn at 2.01 Å and 3 Ag at 2.17 Å, where S had 1 Sn at 2.39 Å and 3 Ag at 2.52 Å, and lies 0.3 Å off the site.", "These energies put the crystal 67 meV per atom above its competing phases of other formulas, so it is taken as level with them, which narrows the chemical potentials' range or fixes them.", "The following capture's numbers are only for information, and aren't settled, since its level may in truth be shallow. At a charge of −1 the defect can capture a hole from the valence-band top, which frees 0.54 eV. The atoms then move, by 4.9 amu^½ Å in mass-weighted distance, and give 0.17 eV to phonons, so the emission peaks at 0.37 eV. Of that relaxation, 0.04 eV is the correction for the cell's size, mostly for the ions' polarisation beyond it. The motion and its forces are only those within the cell. By the forces that set off that motion, the phonons' mean energy is 18 meV, and so the Huang–Rhys factor is 9.5. That makes the band 0.13 eV wide at half its height in the cold, and 0.23 eV at 300 K. The two states' parabolas cross 0.20 eV up, which is the classical barrier to capture without light. Any error in HSE06's gap passes into these energies.", "These further numbers aren't settled. At a charge of 0 the search for a trapped hole found one that is bound by 0.41 eV, but only 20% of it lies on its leading atom. The distortion that traps the hole costs 0.18 eV, so that its light would peak at 0.35 eV.", "N₂ is taken as no richer than at 1000 K and 1 bar, and all else is at 0 K. No growth is in equilibrium with so unstable a crystal. Its own atoms' chemical potentials are on average 0.07 eV higher than those that are used, and one element's may be many times that, which would shift the formation energies, but not the levels.", "The depth of the level (0/−1) is nearly all the valence-band top's move to HSE06's and the size correction, so it may in truth be shallow. Only the nearest neighbours are listed, so longer bonds may be left out."]}, "run_times": {"this_property": ["Our DFT code, r²SCAN single point, 2 runs (6 atoms): 9 s (72 k-points) and 19 s (243 k-points) on 4 vCPUs.", "Our DFT code, r²SCAN single point with band energies, 5 runs (6 atoms, 135 k-points): from 8 s (bands at 8 k-points) to 14 s (bands at 5 k-points) on 4 vCPUs, summing to 51 s.", "Our DFT code, HSE06 single point with band energies (6 atoms, 135 k-points, bands at 4 k-points): 50 s on 16 vCPUs (AMD EPYC).", "Our DFT code, HSE06 single point (6 atoms, 135 k-points): 38 s on 16 vCPUs (AMD EPYC).", "Our DFT code, r²SCAN DFPT permittivity and Born charges with their ground state (6 atoms, 48 k-points): 2.9 min on 4 vCPUs (Intel Xeon 6975P-C).", "Our DFT code, r²SCAN DFPT Γ-point phonons with their ground state (6 atoms, 48 k-points): 12 min on 4 vCPUs (Intel Xeon Platinum 8488C).", "pydefect, finite-size charge corrections, 16 runs: 2 to 5 s each on 4 vCPUs, summing to 41 s.", "Its runs, timed or not, include those on the perfect crystal, and any on an element, but not those behind its hull of competing phases."]}}